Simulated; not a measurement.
{"formula": "CaAuGe", "space_group": "Pnma", "property": "electric field gradients and quadrupole couplings", "method": {"name": "r²SCAN", "program": "dft", "known_error": "These runs use's own PAW data, which differ from the ground state's."}, "notes": ["The gradients are for atoms at rest. Vzz is the tensor's principal value of largest size. A coupling is the size of eQVzz/h, for the isotope's tabulated quadrupole moment Q (Stone, IAEA, INDC(NDS)-0833, 2021). A site's number counts its element's sites in the structure's order.", "Spin–orbit coupling is left out, which can move the gradients at and beside Au. In our tests it moved some heavy elements' by next to nothing, and Bi's in Bi₂Se₃ by over half."], "caution": "Some of these results are doubtful; see the notes after them.", "values": {"sites": {"Ca1": {"Vzz_1e21_V_per_m2": 0.69, "asymmetry": 0.87, "isotope": "43Ca", "quadrupole_coupling_size_MHz": 0.68, "highest_NQR_line_MHz": 0.134}, "Ca2": {"Vzz_1e21_V_per_m2": 0.55, "asymmetry": 0.32, "isotope": "43Ca", "quadrupole_coupling_size_MHz": 0.546, "highest_NQR_line_MHz": 0.116}, "Ca3": {"Vzz_1e21_V_per_m2": 0.49, "asymmetry": 0.7, "isotope": "43Ca", "quadrupole_coupling_size_MHz": 0.485, "highest_NQR_line_MHz": 0.099}, "Au1": {"Vzz_1e21_V_per_m2": 38.9, "asymmetry": 0.03, "Vzz_axis": "at 84° to its shortest bond (to Ge)", "isotope": "197Au", "quadrupole_coupling_size_MHz": 515, "highest_NQR_line_MHz": 258}, "Au2": {"Vzz_1e21_V_per_m2": 42.7, "asymmetry": 0.12, "Vzz_axis": "at 89° to its shortest bond (to Ge)", "isotope": "197Au", "quadrupole_coupling_size_MHz": 565, "highest_NQR_line_MHz": 283}, "Au3": {"Vzz_1e21_V_per_m2": 20.3, "asymmetry": 0.26, "Vzz_axis": "at 86° to its shortest bond (to Ge)", "isotope": "197Au", "quadrupole_coupling_size_MHz": 269, "highest_NQR_line_MHz": 136}, "Ge1": {"Vzz_1e21_V_per_m2": 4.14, "asymmetry": 0.43, "isotope": "73Ge", "quadrupole_coupling_size_MHz": 19.6, "highest_NQR_line_MHz": 3.22}, "Ge2": {"Vzz_1e21_V_per_m2": 5.99, "asymmetry": 0.04, "isotope": "73Ge", "quadrupole_coupling_size_MHz": 28.4, "highest_NQR_line_MHz": 4.73}, "Ge3": {"Vzz_1e21_V_per_m2": 6.79, "asymmetry": 0.17, "isotope": "73Ge", "quadrupole_coupling_size_MHz": 32.2, "highest_NQR_line_MHz": 5.35}}}, "structure": {"cell": {"a": 21.61, "b": 4.516, "c": 7.751}, "sites": [["Ca", "4c", 0.0008, 0.25, 0.2174], ["Ca", "4c", 0.1663, 0.25, 0.2923], ["Ca", "4c", 0.3328, 0.25, 0.2084], ["Au", "4c", 0.0942, 0.25, 0.9175], ["Au", "4c", 0.2383, 0.25, 0.9136], ["Au", "4c", 0.432, 0.25, 0.9172], ["Ge", "4c", 0.0693, 0.25, 0.5913], ["Ge", "4c", 0.2718, 0.25, 0.5836], ["Ge", "4c", 0.3962, 0.25, 0.5867]], "relaxed_in": "r²SCAN", "starting_structure": "a measured one from the Crystallography Open Database"}, "ground_state": {"method": "r²SCAN", "program": "dft", "energy_above_hull_meV_per_atom": 0, "magnetic_order": "none"}, "notes_on_the_results": {"notes": ["By Löwdin's projections in the DFT code, Au1's d orbitals hold 9.61 electrons, and dxy + dx²−y² − (dxz + dyz)/2 − dz² is −0.06, with z along the axis of Vzz; Au2's d orbitals hold 9.62 electrons, and dxy + dx²−y² − (dxz + dyz)/2 − dz² is −0.05, with z along the axis of Vzz; Au3's d orbitals hold 9.60 electrons, and dxy + dx²−y² − (dxz + dyz)/2 − dz² is −0.04, with z along the axis of Vzz. These counts move charge from anions to cations, so they compare only between sites with like neighbours, and to about 0.03 electron. A positive imbalance makes Vzz more positive, but uneven p orbitals, which aren't counted, often outweigh it.", "The gradient at Au1, Au2 and Au3 is less sure than the known error says. Those of linear gold(I) were 11 to 38% too small, and those of square-planar gold(III) up to 1.9 mm/s off, most of all where the measured one is near zero.", "At Ca1, Ca2, Ca3, Ge1, Ge2 and Ge3, a coarser mesh of k-points may change the gradient by up to a quarter, or by 0.04 × 10²¹ V/m² where it is small.", "Where the asymmetry is near 1, Vzz's sign and axis say little.", "The remaining notes are on the crystal's structure and ground state.", "Learned potentials relaxed some other structures of this formula and put them higher, and DFT didn't calculate them, so one may still be lower."]}, "run_times": {"this_property": ["r²SCAN single point with electric field gradients (36 atoms, 140 k-points): 58 s on 16 vCPUs (Intel Xeon).", "r²SCAN single point with electric field gradients on a coarser k-mesh as a check (36 atoms, 80 k-points): 3.0 min on 4 vCPUs (Intel Xeon).", "r²SCAN single point (36 atoms, 140 k-points): 98 s on 16 vCPUs (AMD EPYC).", "Together these used 54 vCPU-minutes."]}}